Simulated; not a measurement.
{"formula": "Ba2PdS3", "space_group": "Immm", "property": "optical response and colour of a metal", "method": {"name": "r²SCAN+rVV10", "program": "dft", "known_error": "In our tests on 21 metals, its reflectance near 633 nm missed the measured one by 4 percentage points in the median, but by 19 to 28 in copper, TiN and AuAl₂, and in an earlier test by 38 in VN."}, "notes": ["The spectrum is that of independent particles, without local fields or spin–orbit coupling. The free electrons' damping isn't calculated, but taken as 0.1 eV. The transitions between bands are smeared by 0.1 eV, and their lifetimes, which would smooth peaks and dips, are left out.", "A reflectance is a flat surface's at normal incidence, and the colour is that of its mirror reflection in daylight. They and ε are means over polarisations. The film is free-standing and has that mean ε, and the sunlight is AM1.5G. The sphere is far smaller than the wavelength, and a value for a range is a mean over photon energy. The dip is the lowest clear local minimum from 390 to 750 nm, and its place is only rough.", "The lowest plasmon is taken as the first energy at which ε₁ rises through zero with an ε₂ under 2, or under 5 if that zero is sharp. The strongest peak of energy loss can lie far higher. Over 8 eV ε₁ often grazes zero, so the plasmon can be many eV wide, and another zero could have counted. Its energy hasn't been tested against measurement."], "caution": "Some of these results are doubtful; see the notes after them.", "structure": {"cell": {"a": 4.353, "b": 4.744, "c": 15.554}, "sites": [["Ba", "4i", 0, 0, 0.3553], ["Pd", "2a", 0, 0, 0], ["S", "2d", 0.5, 0, 0.5], ["S", "4i", 0, 0, 0.1541]], "relaxed_in": "r²SCAN+rVV10", "starting_structure": "a calculated one from the Open Quantum Materials Database"}, "values": {"unscreened_plasma_energy_of_free_electrons_eV": 1.45, "least_unscreened_plasma_energy_over_polarisations_eV": 0.44, "polarisation_of_plasmon_and_onset": "along b", "lowest_plasmon_eV": 11.22, "interband_onset_eV": 0.56, "reflectance_percent": {"450 nm": 21, "550 nm": 21, "633 nm": 18, "650 nm": 18}, "permittivity_at_633_nm": {"ε1": 5.7, "ε2": 1.7}, "dip_in_reflectance": {"wavelength_nm": 680, "reflectance_percent": 17}, "interband_ε2": {"0.5 eV": 0.72, "0.75 eV": 2.9, "1 eV": 4.7, "1.25 eV": 5.9, "1.5 eV": 2.7, "2 eV": 1.7, "3 eV": 3.5, "5 eV": 3.2}, "colour_CIELAB": {"L*": 52, "a*": -1, "b*": -2, "C*": 3}, "sunlight_absorbed_by_an_opaque_piece_percent": 77, "daylight_through_a_10_nm_film_percent": 73, "width_of_hyperbolic_range_eV": 0.26, "absorption_of_a_small_sphere_in_water_um2_per_um3": {"400 to 700 nm": 6.5, "700 to 1350 nm": 6.1}, "mean_interband_ε2_from_800_to_2500_nm": 3.7}, "ground_state": {"method": "r²SCAN+rVV10", "program": "dft", "energy_above_hull_meV_per_atom": 51, "magnetic_order": "none"}, "notes_on_the_results": {"notes": ["The free electrons' plasma energy is 1.45 eV (0.6 along a, 2.4 along b and 0.4 along c). The plasmon is given for light polarised along b, where the crystal conducts best. That polarisation's ε₁ first rises through zero at 0.63 eV, but with an ε₂ of 3.8 that is too damped to count as a plasmon. With such a loss a zero counts only if its width is under a fifth of its energy, and this one's is 0.13 eV, which depends on the assumed damping. The lowest zero that is sharp, or has little loss, is the plasmon at 11.22 eV. By axis, the lowest plasmons are: none under 8 eV (a zero at 0.25 eV is too damped) along a, none under 8 eV (a zero at 0.63 eV is too damped) along b and 4.96 eV along c.", "Up to 8 eV, the mean ε₂ of the transitions between bands has local peaks of 5.8 at 1.2 eV, 4.3 at 3.4 eV, 7.1 at 4.6 eV and 6.3 at 6.0 eV. For light polarised along b, the ε₂ of the transitions between bands first reaches 1 at 0.56 eV. A clear window, in which it stays under 1 just above the plasmon, is looked for only where the plasmon lies under 5 eV.", "At 633 nm, by axis, ε is 5.5 + 0.38i along a, 3.6 + 2.1i along b and 8.0 + 2.5i along c. Depending on the polarisation, it reflects 16% along a, 14% along b and 24% along c, a contrast of 11 points by the unrounded values.", "Between 0.5 and 5 eV, a small sphere of it in water absorbs with its most prominent peak at 4.86 eV, where its cross-section for each volume is 51 μm² per μm³ and ε is −2.6 + 4.1i for the polarisation that absorbs most. The sphere's plasmon needs ε₁ near −3.5 and a small ε₂.", "From 0.3 eV, the lowest energy that is looked at, to 0.56 eV the crystal is hyperbolic: ε₁ is negative for one polarisation and positive for another, and in both larger in size than ε₂. The loss matters least at 0.36 eV, where ε is 2.4 + 1.1i along a, −30 + 12i along b and 9.3 + 0.87i along c. Its upper end is set by the negative ε₁, where ε is −3.9 + 4.1i along b.", "Its free electrons move almost only along one direction. Such a metal often opens a gap by a Peierls distortion, which needs a larger cell or less symmetry than the relaxation allows."]}, "run_times": {"this_property": ["r²SCAN+rVV10 single point with independent-particle optics (6 atoms, 392 k-points, 60 empty bands): 25 min on 4 vCPUs (AMD EPYC)."]}}